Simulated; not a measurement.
{"formula": "CaMn4O8", "space_group": "R-3m", "property": "magnetic ordering temperature, exchange couplings and magnons", "method": {"name": "r²SCAN linear response, with a classical Monte Carlo", "program": "The DFT code and UppASD 6.0.2"}, "notes": ["These values belong to the calculated collinear order, which may well not be the real one, and another order would have others.", "The spins are turned slightly, with all the electrons free to relax, and the energy is mapped on E = −Σ J e·e over pairs of unit vectors, so a positive J favours parallel spins.", "The response leaves out the U with which the crystal was relaxed.", "The Curie–Weiss temperature is much rougher than an ordering temperature, and can have the wrong sign where couplings compete.", "A coupling's neighbours are the number of such pairs that an atom of its first site has, on average.", "An element's sites are numbered as they come in the structure.", "The remaining notes are on the crystal's structure and ground state.", "r²SCAN+U can choose the wrong magnetic order, or give one to a crystal that really has none."], "caution": "Some of these results are doubtful; see the notes after them.", "structure": {"cell": {"a": 5.855, "c": 16.826}, "sites": [["Ca", "3a", 0, 0, 0], ["Mn", "3b", 0, 0, 0.5], ["Mn", "9d", 0.5, 0, 0.5], ["O", "6c", 0, 0, 0.2247], ["O", "18h", 0.1518, 0.8482, 0.1064]], "relaxed_in": "r²SCAN+U (U = 1.7 eV on Mn)", "starting_structure": "a calculated one from the Alexandria database"}, "values": {"curie_temperature_K": 159, "mean_field_temperature_K": 279, "curie_weiss_temperature_K": -124, "model_keeps_the_order": true, "magnon_bandwidth_meV": 56, "spin_wave_stiffness_meV_Å2": 123, "exchange_stiffness_pJ_per_m": 1.2, "mean_spins_with_what_they_induce_μB": {"Mn1": 4.59, "Mn2": 2.87}, "chief_couplings": [{"pair": "Mn1–Mn2", "distance_Å": 2.93, "neighbours": 6, "spins": "opposed", "J_meV": -14.1}, {"pair": "Mn1–Mn2", "distance_Å": 5.07, "neighbours": 6, "spins": "opposed", "J_meV": -0.8}, {"pair": "Mn2–Mn2", "distance_Å": 2.93, "neighbours": 4, "spins": "parallel", "J_meV": 8.0}, {"pair": "Mn2–Mn2", "distance_Å": 5.86, "neighbours": 4, "spins": "parallel", "J_meV": -1.2}, {"pair": "Mn2–Mn2", "distance_Å": 5.86, "neighbours": 2, "spins": "parallel", "J_meV": 0.9}, {"pair": "Mn2–Mn2", "distance_Å": 5.86, "neighbours": 4, "spins": "parallel", "J_meV": 0.0}, {"pair": "Mn1–Mn1", "distance_Å": 5.85, "neighbours": 6, "spins": "parallel", "J_meV": 1.0}]}, "ground_state": {"method": "r²SCAN+U", "program": "dft", "energy_above_hull_meV_per_atom": 77, "magnetic_order": "ferrimagnetic", "kind_of_order_is_decided_in_this_method": false}, "notes_on_the_results": {"notes": ["An oxide or a halide without a gap is often a false metal, whose couplings can be far from the real crystal's.", "In this calculation it is a metal.", "All of one atom's couplings add up to: Mn1 +97.2, Mn2 +60.5 meV. In such a sum each counts as positive where it favours this order. The model fades them out between 12 and 24 Å, and each sum is of the faded ones, though the chief couplings are given whole. In the model, parallel spins lie 45 meV per spin above this order, with the structure held.", "In the model this order is stable against every small turn, so no spiral, canting or other order lies lower.", "In one direction its order has next to no stiffness, since its layers or chains are hardly coupled or since couplings cancel, and a lone layer or chain of such spins never quite orders. So the Monte Carlo's figure is only an estimate: the temperature at which the order spreads across the finite sample that was simulated, or across one of its layers. Whether and where the real crystal orders would depend on its anisotropy and on quantum fluctuations, which are left out. In a ferrimagnet the Curie–Weiss temperature describes only the susceptibility far above the transition, and says little about the transition itself.", "The magnons are from linear spin-wave theory without anisotropy. Their stiffness is the geometric mean of three principal values that run from 18 to 320 meV Å². The higher magnons would be broadened by the electrons' spin flips.", "The response is on a k-mesh of 675 points, with a smearing of 0.1 eV.", "A metal's distant couplings converge slowly. In our test on 142 metals of up to 16 atoms, by the force theorem, a k-mesh 1.5 times as fine, with the couplings faded out by 36 Å, changed the mean-field temperature by a median 1%. It changed those stiffnesses and magnon speeds that we would give as values by a median 3%, and one in ten by over 14%, and it reversed the order's stability against small turns in 9 of the metals.", "The remaining notes are on the crystal's structure and ground state.", "Another structure of this formula, one from the Materials Project in space group P-1, lies 33 meV per atom below the crystal.", "The magnetic order is undecided, since the lowest states are too close to rank with confidence.", "The crystal comes out as a metal with its U, which suits insulators: a U favours moments, and an order of charges or orbitals that would open a gap can be missed."]}, "run_times": {"this_property": ["r²SCAN single point (13 atoms, 108 k-points, spin-polarised, light settings): 15 s on 4 vCPUs (AMD EPYC).", "r²SCAN single point with exchange couplings (13 atoms, 675 k-points, spin-polarised): 18 min on 4 vCPUs (Intel Xeon).", "UppASD, classical Heisenberg Monte Carlo temperature scan with the model's ground state and spin waves (4 spins and 2,776 couplings per cell, supercells of some thousands of spins): 8.1 min on 2 vCPUs (AMD EPYC).", "Together these used 88 vCPU-minutes."]}}